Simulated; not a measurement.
{"formula": "Na2Cd2OsO6", "space_group": "C2/m", "property": "relaxed structure and formation energy", "method": {"name": "r²SCAN", "program": "dft", "known_error": "On oxides and halides in our tests, it missed measured formation enthalpies by 0.07 eV per atom and volumes by 1% on average. Its competing phases and elements may have used any of our builds. Put on one zero, their energies agreed within 0.13 meV per atom in nine of ten, but about one magnetic run in fifty ended in another state."}, "notes": ["A learned potential took the relaxation's first steps, and DFT finished it. No distortion of lower symmetry was looked for, except any that an order of spins or orbitals brings, so the crystal may be unstable against one.", "The values with spin–orbit coupling rest on a further run, with no atom moved and the spins started along c. All the others leave it out.", "The hull is built from a list of measured and predicted phases of these elements, in the same method. Most of those were relaxed by a learned potential and then loosely by DFT, which in a few left the potential's cell as it was.", "In our tests the cohesive energies of 22 transition metals missed by 0.4 eV per atom on average, and a compound carries its elements' errors in proportion.", "A label such as O1 counts that element's sites, in the structure's order.", "The formation energy is relative to bcc Na, hcp Cd, hcp Os and O₂ molecules.", "Our list of phases has no other structure of this formula, so none was compared.", "Its gap is called direct or indirect in the zone of the magnetic cell, which is twice as large as the crystal's primitive cell and folds its bands.", "Its two gaps alone don't show whether spin–orbit coupling has inverted the bands.", "The magnetic orders were compared without spin–orbit coupling, which is strong on Os, and can change which is lowest.", "r²SCAN can choose the wrong magnetic order, or give one to a crystal that really has none."], "caution": "Some of these results are doubtful; see the notes after them.", "values": {"formation_energy_eV_per_atom": -1.346, "energy_above_hull_meV_per_atom": 83, "cohesive_energy_eV_per_atom": 4.02, "band_gap_eV": 0.11, "gap_is_direct": true, "least_direct_gap_eV": 0.11, "density_g_per_cm3": 6.23, "volume_Å3_per_atom": 13.5, "magnetic_order": "antiferromagnetic", "kind_of_order_is_decided_in_this_method": true, "net_moment_μB_per_formula_unit": 0.0, "formation_energy_with_spin_orbit_eV_per_atom": -1.348, "band_gap_with_spin_orbit_eV": 0.08, "dimensions_of_bonding": 3, "is_polar": false, "nearest_neighbours_Å": {"Os–O": 1.92, "Cd–O": 2.27, "Na–O": 2.35}, "neighbours": {"Na": "6 O (2 at 2.35, 2 at 2.41 and 2 at 2.63 Å) [NaO₆ octahedron, uneven bonds, angles 71 to 100°]", "Cd": "6 O (2 at 2.27, 2 at 2.31 and 2 at 2.37 Å) and 1 Cd at 3.01 Å [CdO₆ octahedron, angles 71 to 104°]", "Os": "6 O (4 at 1.92 and 2 at 1.95 Å) [OsO₆ octahedron]", "O1": "1 Os at 1.95 Å, 2 Cd at 2.27 Å and 2 Na at 2.35 Å", "O2": "1 Os at 1.92 Å, 2 Cd at 2.31 and 2.37 Å and 2 Na at 2.41 and 2.63 Å"}, "shortest_distances_of_other_pairs_Å": {"Na–Na": 3.25, "Cd–Os": 3.25, "Na–Os": 3.29, "Na–Cd": 3.29}, "lowest_mixture_of_other_formulas": [{"formula": "Na2OsO4", "space_group": "Pba2", "share_of_atoms": 0.636, "formation_energy_eV_per_atom": -1.529, "structure_is_by_analogy": true}, {"formula": "CdO", "space_group": "Fm-3m", "share_of_atoms": 0.364, "formation_energy_eV_per_atom": -1.257, "structure_is_from": "the Materials Project"}], "energy_above_that_mixture_meV_per_atom": 83}, "structure": {"cell": {"a": 5.812, "b": 9.514, "c": 5.722, "beta": 110.17}, "sites": [["Na", "4g", 0, 0.1707, 0], ["Cd", "4h", 0, 0.342, 0.5], ["Os", "2c", 0, 0, 0.5], ["O", "4i", 0.2067, 0, 0.2938], ["O", "8j", 0.2055, 0.1447, 0.7016]], "relaxed_in": "r²SCAN", "before_relaxation": {"source": "a calculated one from the Alexandria database", "space_group": "C2/m", "cell": {"a": 5.933, "b": 9.69, "c": 5.788, "beta": 109.95}, "sites": [["Na", "4g", 0, 0.1707, 0], ["Cd", "4h", 0, 0.3409, 0.5], ["Os", "2c", 0, 0, 0.5], ["O", "4i", 0.2031, 0, 0.2974], ["O", "8j", 0.2024, 0.1444, 0.7011]]}}, "notes_on_the_results": {"notes": ["Through its 6 O, Na shares edges with 3 Na, 4 Cd and 2 Os, and corners with 4 Cd and 2 Os. Through its 6 O, Cd shares edges with 4 Na, 3 Cd and 3 Os, and corners with 4 Na. Through its 6 O, Os shares edges with 4 Na and 6 Cd, and corners with 4 Na.", "In its magnetic order, a distortion strains the crystal by up to 0.3% and shifts atoms by up to 0.02 Å, which is averaged out in the structure that is given.", "Without a U, the gap in r²SCAN of a compound with moments on an open d shell can be several times too narrow."]}, "run_times": {"relaxation_and_ground_state": ["The learned potential PET-MAD, first guess at the structure, which DFT may not use (11 atoms): 13 s on 4 vCPUs (AMD EPYC).", "r²SCAN single point, 6 runs (11 atoms): from 11 s (150 k-points, spin-polarised, light settings) to 16 s (135 k-points, light settings) on 4 vCPUs (Intel Xeon), summing to 77 s.", "r²SCAN single point, 10 runs (spin-polarised): from 5 s (11 atoms, 180 k-points, light settings) to 34 s (11 atoms, 648 k-points) on 16 vCPUs, summing to 2.5 min.", "r²SCAN relaxation, 2 runs (spin-polarised): 29 s (11 atoms, 256 k-points, 7 steps) and 40 s (22 atoms, 72 k-points, 6 steps) on 16 vCPUs (Intel Xeon).", "r²SCAN single point with band energies, 5 runs (22 atoms, spin-polarised): from 23 s (48 k-points, bands at 14 k-points) to 1.9 min (140 k-points, bands at 15 k-points) on 16 vCPUs (Intel Xeon), summing to 6.1 min.", "r²SCAN+SOC single point with band energies, 2 runs (22 atoms, 48 k-points): 52 s (bands at 14 k-points) and 84 s (with a search for the band edges over many further k-points) on 16 vCPUs (Intel Xeon).", "Together these used 3.3 vCPU-hours."]}}